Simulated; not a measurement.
{"formula": "Tl2ZrBr5F", "space_group": "I4mm", "property": "spin–orbit splittings at the band edges", "method": {"name": "r²SCAN with spin–orbit coupling", "program": "dft", "known_error": "In our tests on 11 semiconductors with no atom heavier than tellurium, r²SCAN's split-off energies were typically 5% under the measured ones (in Carrier and Wei, arXiv:cond-mat/0403409), while its gaps are usually too narrow, and its spin splittings have had only one test against measurement (Sakano et al., arXiv:1205.3005)."}, "notes": ["The bands, and so the gap, were made self-consistent with spin–orbit coupling, with no atom moved.", "The remaining notes are on the crystal's structure and ground state.", "The gap of a halide in r²SCAN+rVV10 is typically 25 to 35% too narrow, by our tests."], "caution": "The crystal's structure or ground state is in some doubt; see the notes after the results.", "values": {"r²SCAN_gap_without_the_coupling_eV": 2.66, "r²SCAN_gap_with_the_coupling_eV": 2.59, "valence_top_at": "Γ", "conduction_bottom_at": "Γ", "valence_spin_splitting_meV": 0, "valence_spin_splitting_coefficient_α_eV_Å": 0.06, "conduction_spin_splitting_meV": 0, "conduction_spin_splitting_coefficient_α_eV_Å": "under 0.05"}, "structure": {"cell": {"a": 7.48, "c": 9.688}, "sites": [["Tl", "4b", 0, 0.5, 0], ["Zr", "2a", 0, 0, 0.2559], ["Br", "2a", 0, 0, 0.9859], ["Br", "8c", 0.2494, 0.2494, 0.2464], ["F", "2a", 0, 0, 0.456]], "relaxed_in": "r²SCAN+rVV10", "starting_structure": "a calculated one from the Alexandria database"}, "ground_state": {"method": "r²SCAN+rVV10", "program": "dft", "energy_above_hull_meV_per_atom": 63, "magnetic_order": "none"}, "notes_on_the_results": {"notes": ["Without the coupling, neither edge is a threefold level that lies clear of the other bands, so no split-off energy is given.", "Spins at the valence edge: the band's two branches lie within 1 meV of each other. Near Γ they part by 2αk, with a linear coefficient α of 0.06 eV Å across [0 0 1] and next to nothing along it. The two branches carry next to no spin.", "Spins at the conduction edge: the band's two branches lie within 1 meV of each other. Near Γ they have no splitting that is linear in k, or one with a coefficient under 0.05 eV Å. The fit gives about 0.005, which is too small to be resolved here.", "The remaining notes are on the crystal's structure and ground state.", "The crystal's relaxation moved far from the starting structure.", "The crystal's strongest bonds, judged by their lengths, formed layers before its relaxation, and now form a three-dimensional network."]}, "run_times": {"this_property": ["r²SCAN single point, 2 runs (9 atoms): 7 s (45 k-points) and 21 s (144 k-points) on 4 vCPUs (Intel Xeon).", "r²SCAN single point with band energies, 2 runs (9 atoms, 45 k-points): 12 s (bands at 14 k-points) and 15 s (bands at 37 k-points) on 4 vCPUs (Intel Xeon).", "r²SCAN+SOC single point with band energies (9 atoms, 45 k-points, with a search for the band edges over many further k-points): 35 s on 16 vCPUs (Intel Xeon).", "Together these used 13 vCPU-minutes."]}}